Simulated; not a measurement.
{"formula": "CoNi2", "space_group": "I4/mmm", "property": "plasma frequency and Fermi velocity", "method": {"name": "r²SCAN", "program": "The DFT code and BoltzTraP2 26.3.1", "known_error": "In our tests on 28 metals, its plasma frequencies missed the measured ones by 13% in the median and were mostly too high, most of all in the magnets Fe and FeSn, at 1.7 and 2.6 times the measured."}, "notes": ["BoltzTraP2 interpolated the bands from 525 irreducible k-points. The sums over the Fermi surface are at 300 K, without spin–orbit coupling. The plasma frequency is Drude's, unscreened. All electrons are taken to have one mean free path λ, which isn't calculated. Correlations that make electrons heavier are left out.", "These are the figures of the magnetic order that is given, and can change much with that order.", "The remaining notes are on the crystal's structure and ground state.", "r²SCAN puts the magnetic metals Cr, Fe and Co too low in energy beside many of their compounds, so one that has been made can seem unstable, most of all where that element is among its competing phases.", "r²SCAN can give a metal moments that are too large, or that the real one lacks, and can choose the wrong order."], "structure": {"cell": {"a": 2.448, "c": 10.573}, "sites": [["Co", "2a", 0, 0, 0], ["Ni", "4e", 0, 0, 0.3338]], "relaxed_in": "r²SCAN", "starting_structure": "a calculated one from the Alexandria database"}, "values": {"plasma_frequency_eV": 7.08, "rms_fermi_velocity_1e5_m_per_s": 5.2, "resistivity_times_mean_free_path_1e-16_ohm_m2": 6.24, "lowest_plasma_frequency_eV": 6.43, "highest_plasma_frequency_eV": 7.38, "resistivity_times_mean_free_path_along_best_axis_1e-16_ohm_m2": 5.35, "resistivity_times_mean_free_path_along_worst_axis_1e-16_ohm_m2": 9.37, "spin_polarisation_of_current_percent": 45}, "ground_state": {"method": "r²SCAN", "program": "dft", "energy_above_hull_meV_per_atom": 6, "magnetic_order": "ferromagnetic"}, "notes_on_the_results": {"notes": ["The plasma frequency is 7.38 eV in the ab plane and 6.43 along c, with a root mean square of 7.08.", "The resistivity times λ is 5.35 × 10⁻¹⁶ Ω m² in the ab plane and 9.37 along c, with a harmonic mean of 6.24.", "The mean plasma frequency is 6.02 eV for the majority spin and 3.73 eV for the minority spin, which add in squares. In these sums the two spins have 0.14 and 0.61 states per eV and atom, with root-mean-square velocities of 10.4 and 3.03 × 10⁵ m/s. With one relaxation time, the current's spin polarisation is 45%, in favour of the majority spin."]}, "run_times": {"this_property": ["r²SCAN single point with band energies, 3 runs (3 atoms, 6,561 k-points, spin-polarised): from 23 s (bands at 320 k-points) to 26 s (bands at 525 k-points) on 4 vCPUs (AMD EPYC), summing to 74 s.", "BoltzTraP2, band interpolation and Boltzmann transport, 2 runs (3 atoms, 10 bands): 27 s (212 irreducible k-points) and 30 s (525 irreducible k-points) on 4 vCPUs (AMD EPYC).", "Together these used 8.7 vCPU-minutes."]}}